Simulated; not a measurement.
{"formula": "Rb2SnI6", "space_group": "Fm-3m", "property": "refractive index and optical absorption", "method": {"name": "r²SCAN+rVV10 by independent particles, moved to HSE06's gap, without excitons, local fields, phonons or spin–orbit coupling", "program": "dft", "known_error": "In our tests on 54 crystals with direct gaps over 1.2 eV, it missed the refractive index measured below the gap by 3% on average, while Abbe numbers were about a quarter too high, and absorption near the edge was often only half the measured."}, "notes": ["The onsets share the error of HSE06's gap. In our tests on 31 oxides and halides of Zn, Cd, Ga, In, Ge, Sn or Sb, HSE06's gap was nearly always narrower than the measured one, by 0.55 eV on average.", "The remaining notes are on the crystal's structure and ground state.", "A real form can lie above another if it is made at high pressure or temperature. DFT can also misrank two forms, as r²SCAN puts rutile above anatase, and hcp Co above bcc.", "The ground state's two gaps alone don't show whether spin–orbit coupling has inverted the bands."], "caution": "Some of these results are doubtful; see the notes after them.", "structure": {"cell": {"a": 11.505}, "sites": [["Rb", "8c", 0.25, 0.25, 0.25], ["Sn", "4a", 0, 0, 0], ["I", "24e", 0.2489, 0, 0]], "relaxed_in": "r²SCAN+rVV10", "starting_structure": "a measured one from the Crystallography Open Database"}, "values": {"refractive_index_at_long_wavelengths": 2.18, "electronic_permittivity": 4.77, "refractive_index_at_589_nm": 2.21, "abbe_number": null, "onset_of_direct_absorption_at_1_per_μm_eV": 1.26, "onset_above_band_gap_eV": 0.58, "onset_of_direct_absorption_at_10_per_μm_eV": 2.23, "direct_absorption_at_589_nm_per_μm": 7.7, "efficiency_of_an_ideal_solar_cell_0.5_μm_thick_by_direct_absorption_percent": 13.4}, "ground_state": {"method": "r²SCAN+rVV10", "program": "dft", "energy_above_hull_meV_per_atom": 11, "magnetic_order": "none"}, "notes_on_the_results": {"notes": ["Every transition is moved up by 0.50 eV, which makes the least direct gap 0.68 eV, as in HSE06. That is also its band gap.", "The transition across r²SCAN+rVV10's least direct gap, at Γ, is forbidden or nearly so: its Kane energy 2|p|²/m is under 0.01 eV. The first transition at that point whose mean Kane energy is 1 eV or more lies 0.58 eV higher.", "Direct absorption that is under 1 per μm, but can still matter in a thick piece, begins at the least direct gap of 0.68 eV.", "Up to 8 eV, the mean ε₂, smoothed, has 5 peaks, of which the lowest in energy and the most prominent are 1.8 at 2.3 eV, 4.7 at 5.0 eV, 4.8 at 6.3 eV and 8.7 at 7.5 eV.", "Light of 589 nm lies above the direct gap, so the index there is the real part of a complex one, which we haven't tested and which can change fast with the wavelength. The index doesn't rise from 656 nm to 486, where it is 2.23 and 1.97, so it has no Abbe number.", "Sunlight (AM1.5G) offers 61.0 mA/cm² above the band gap of 0.68 eV, of which a film 500 nm thick on a mirror, with no reflection at its front, absorbs 36.9. With only the radiative loss of a perfect absorber with that gap, a film's efficiency would be 13.4%. That is as uncertain as the absorption near the edge.", "The shift exceeds the gap that it corrects, so the strength of the absorption near the edge is uncertain. If p, d or f levels of I form a band edge, spin–orbit coupling mixes them, which can brighten a weak or forbidden transition, though not one that parity forbids.", "Where absorption is strong near so narrow a direct gap, a small error in that gap changes the index greatly, even at long wavelengths. So the index, the permittivity and any birefringence may be far off.", "Spin–orbit coupling, which is left out, narrows the least direct gap by 0.14 eV, and may move the onsets by as much.", "The remaining notes are on the crystal's structure and ground state.", "The crystal lies 11 meV per atom above another structure of this formula, one from Alexandria in space group P2_1/c.", "In r²SCAN+rVV10, a gap as narrow as this crystal's is often half the real one, or less."]}, "run_times": {"this_property": ["HSE06 single point (9 atoms, 4×4×4 k-mesh): 24 s on 16 vCPUs (AMD EPYC).", "HSE06 single point with band energies (9 atoms, 4×4×4 k-mesh, bands at 2 k-points): 45 s on 16 vCPUs (AMD EPYC).", "r²SCAN+rVV10 single point with independent-particle optics, 2 runs (9 atoms, 5×5×5 k-mesh): 19 s (1 k-point for the optics, 14 empty bands) and 2.6 min (64 empty bands) on 4 vCPUs (AMD EPYC).", "Together these used 30 vCPU-minutes."]}}